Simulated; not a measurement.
{"formula": "Y2SnAs", "space_group": "R-3m", "property": "plasma frequency and Fermi velocity", "method": {"name": "r²SCAN+rVV10", "program": "The DFT code and BoltzTraP2 26.3.1", "known_error": "In our tests on 28 metals, its plasma frequencies missed the measured ones by 13% in the median and were mostly too high, most of all in the magnets Fe and FeSn, at 1.7 and 2.6 times the measured."}, "notes": ["BoltzTraP2 interpolated the bands from 213 irreducible k-points. The sums over the Fermi surface are at 300 K, without spin–orbit coupling. The plasma frequency is Drude's, unscreened. All electrons are taken to have one mean free path λ, which isn't calculated. Correlations that make electrons heavier are left out."], "structure": {"cell": {"a": 4.041, "c": 22.721}, "sites": [["Y", "6c", 0, 0, 0.2397], ["Sn", "3a", 0, 0, 0], ["As", "3b", 0, 0, 0.5]], "relaxed_in": "r²SCAN+rVV10", "starting_structure": "a calculated one from the Alexandria database"}, "values": {"plasma_frequency_eV": 3.8, "rms_fermi_velocity_1e5_m_per_s": 6.86, "resistivity_times_mean_free_path_1e-16_ohm_m2": 23.7, "lowest_plasma_frequency_eV": 1.99, "highest_plasma_frequency_eV": 4.43, "resistivity_times_mean_free_path_along_best_axis_1e-16_ohm_m2": 17.5, "resistivity_times_mean_free_path_along_worst_axis_1e-16_ohm_m2": 79.6}, "ground_state": {"method": "r²SCAN+rVV10", "program": "dft", "energy_above_hull_meV_per_atom": 92, "magnetic_order": "none"}, "notes_on_the_results": {"notes": ["The plasma frequency is 4.43 eV in the ab plane and 1.99 along c, with a root mean square of 3.80. On their own k-mesh, these sums have 0.31 states per eV and atom at the Fermi level.", "The resistivity times λ is 17.5 × 10⁻¹⁶ Ω m² in the ab plane and 79.6 along c, with a harmonic mean of 23.7."]}, "run_times": {"this_property": ["r²SCAN+rVV10 single point with band energies, 3 runs (4 atoms, 400 k-points): from 6 s (bands at 80 k-points) to 16 s (bands at 320 k-points) on 4 vCPUs (AMD EPYC), summing to 29 s.", "BoltzTraP2, band interpolation and Boltzmann transport, 2 runs (4 atoms, 4 bands): 6 s (80 irreducible k-points) and 7 s (213 irreducible k-points) on 4 vCPUs (Intel Xeon).", "Together these used 2.8 vCPU-minutes."]}}